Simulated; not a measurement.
{"formula": "GeTe", "space_group": "R3m", "property": "point defect", "of": {"defect": "I on Te's site"}, "method": {"name": "HSE06 supercell at one k-point, with the atoms relaxed from where r²SCAN+rVV10 left them after a search in PBEsol, and corrected for its size, with r²SCAN+rVV10's changes of energy in a larger supercell of 100 atoms", "program": "VASP 6.6.1, with our DFT code for the band gap and the permittivities, and pydefect 0.10.1 for the correction", "known_error": "Twenty donors' levels were 0.13 eV from measured ones on average, but the eight deeper than 0.1 eV were 0.3 off and the worst 1.2; those tests had no larger supercell and no relaxation in the hybrid."}, "notes": ["Charges from +1 to −1 were calculated, in a supercell of 50 atoms whose images lie 10.8 Å apart. There, at one mean-value k-point, away from Γ, VASP relaxed eleven defect structures with PBEsol, and then, with r²SCAN+rVV10, the best at each charge that the defect held. A relaxation stops, often at its first step in the second functional, once it is predicted to gain under 4 meV more in the first or 8 meV in the second, and that gain is counted. One that runs out of steps may have up to 50 meV left. The size correction (after Kumagai and Oba) uses a static permittivity of 39 to 104 by axis.", "A DX centre isn't ruled out, since the search has missed that deep state of charge −1 in other such donors. Only the nearest neighbours are listed, so longer bonds may be left out.", "A shallow level's depth isn't the hybrid's own, since the model takes its mass and permittivity from the study in r²SCAN.", "The remaining notes are on the crystal's structure and ground state.", "A real form can lie above another if it is made at high pressure or temperature. DFT can also misrank two forms, as r²SCAN puts rutile above anatase, and hcp Co above bcc.", "Without spin–orbit coupling, a narrow gap in r²SCAN+rVV10 of a compound of Sb, Te, Hg or Tl can be too wide as well as too narrow."], "caution": "The crystal's structure or ground state is in some doubt; see the notes after the results.", "values": {"host_band_gap_eV": 0.73, "stable_charges": [1, 0], "further_charges_may_be_stable": true, "transition_levels": [{"charges": "+1/0", "above_valence_band_eV": 0.73, "below_conduction_band_eV": 0.0, "kind": "shallow donor"}]}, "structure": {"cell": {"a": 4.172, "c": 10.81}, "sites": [["Ge", "3a", 0, 0, 0], ["Te", "3a", 0, 0, 0.4677]], "relaxed_in": "r²SCAN+rVV10", "starting_structure": "a calculated one from the Materials Project"}, "ground_state": {"method": "r²SCAN+rVV10", "program": "our DFT code", "energy_above_hull_meV_per_atom": 24, "magnetic_order": "none"}, "notes_on_the_results": {"notes": ["VASP then relaxed the perfect cell and three of the defect's structures in HSE06, on the same lattice but without dispersion forces. The perfect cell's atoms moved by up to 0.01 Å, which gained 0.02 eV, and the defect's structures were given the same moves beforehand. The valence-band top is the perfect cell's highest level, moved by r²SCAN's step from its k-point to the true top, and the gap of 0.7 eV is HSE06's by our DFT code. These values leave out spin–orbit coupling, which narrows the ground state's gap by 0.08 eV.", "With r²SCAN+rVV10, VASP also relaxed the states that are stable or nearly so in a larger supercell, of 100 atoms whose images lie 14.0 Å apart, and corrected them likewise. That changed their energies by −0.03 eV at +1 and +0.05 eV at 0. HSE06 wasn't run in that cell, and its energies at those charges are given the same changes.", "As the Fermi level rises through the gap, the defect's charge goes from +1 to 0. (+1/0) is shallow: no deeper state of its electron was found, and a hydrogen-like model with a calculated band mass of 0.19 free-electron masses binds it by under 0.01 eV. No negative state was found to be stable in the gap (though the crossing (+1/−1) lies only 0.22 eV inside the conduction band).", "Counting from the valence-band top, the study from r²SCAN+rVV10's energies, in the same gap, has (+1/0) shallow, under 0.01 eV from the conduction-band bottom by a hydrogen-like model.", "At a charge of +1, it has 6 Ge at 3.03 to 3.34 Å, where Te had 6 Ge at 2.80 to 3.24 Å.", "The defect's own relaxation in HSE06 gained 0.01 eV at +1, 0.02 eV at 0 and 0.02 eV at −1.", "The remaining notes are on the crystal's structure and ground state.", "The crystal lies 24 meV per atom above another structure of this formula, one from Alexandria in space group R-3m, whose strongest bonds, judged by their lengths, form layers."]}, "run_times": {"this_property": ["Our DFT code, r²SCAN single point, 2 runs (2 atoms): 4 s (9×9×9 k-mesh) and 7 s (196 k-points) on 4 vCPUs (Intel Xeon).", "Our DFT code, r²SCAN single point with band energies, 4 runs (2 atoms): from 4 s (432 k-points, bands at 45 k-points) to 12 s (432 k-points, bands at 249 k-points) on 4 vCPUs, summing to 24 s.", "Our DFT code, HSE06 single point with band energies (2 atoms, 7×7×7 k-mesh, bands at 8 k-points): 24 s on 16 vCPUs (AMD EPYC).", "Our DFT code, r²SCAN DFPT Γ-point phonons, permittivity and Born charges with their ground state (2 atoms, 9×9×9 k-mesh, 18×18×18 k-mesh for the density and further k-points of its own for the field's response): 2.0 min on 4 vCPUs (AMD EPYC).", "pydefect, finite-size charge corrections, 14 runs: 2 to 3 s each on 4 vCPUs, summing to 30 s.", "Its runs, timed or not, include those on the perfect crystal, and the semilocal search for the defect's structures."]}}